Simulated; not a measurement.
{"formula": "NbIr", "space_group": "P4/mmm", "property": "the elastic constants, and the bulk, shear and Young's moduli", "method": {"name": "small strains, starting from the crystal as relaxed in revTPSS", "program": "VASP 6.6.1", "run_in": "revTPSS", "as_run": ["VASP strained the relaxed crystal, in revTPSS."], "in_general": "The cell is strained slightly along each independent direction, its atoms are relaxed, and the elastic constants are read from the stresses, in the ground state's own method and magnetic order. The moduli are Hill's means for a dense polycrystal at 0 K. They say how a perfect crystal gives at first, and nothing of when it yields or breaks. Our DFT code, VASP or ABINIT gives the forces and stresses, and our own scripts fit the constants to them. Outside our DFT code they also relax the atoms, and they correct VASP's stress for its cutoff."}, "notes": ["VASP strained the relaxed crystal, in revTPSS."], "values": {"bulk_modulus_in_GPa": 284, "shear_modulus_in_GPa": 120, "Young's_modulus_in_GPa": 314}, "structure": {"cell": {"a": 2.844, "c": 3.861}, "sites": [["Nb", "1a", 0, 0, 0], ["Ir", "1d", 0.5, 0.5, 0.5]], "relaxed_in": "revTPSS", "starting_structure": "a measured one from the Crystallography Open Database"}, "notes_on_the_results": {"notes": ["Elastic constants in GPa (atoms relaxed under strains of about 2%, x along a and y in the plane of a and b): C₁₁ = 481, C₁₂ = 142, C₁₃ = 209, C₃₃ = 478, C₄₄ = 152, C₆₆ = 53.6.", "A polycrystal, by Hill's mean: bulk modulus 284 GPa, shear modulus 120 GPa, Young's modulus 314 GPa, Poisson's ratio 0.32."]}, "run_times": {"this_calculation": ["The learned potential PET-OMat, finite-difference Hessian to precondition DFT's relaxation, 4 runs (2 atoms): 1 to 2 s each on 4 vCPUs (AMD EPYC), summing to 7 s.", "VASP, revTPSS relaxation in a fixed cell for the elastic constants, 3 runs (2 atoms, 17,661 k-points, 1 step): 4.3 to 12 min each on 32 vCPUs (AMD EPYC), summing to 27 min.", "VASP, revTPSS relaxation in a fixed cell for the elastic constants (2 atoms, 17,661 k-points, 1 step): 6.3 min on 16 vCPUs (Intel Xeon).", "Together these used 16 vCPU-hours."]}}